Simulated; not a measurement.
{"formula": "FeTa3(PO4)6", "space_group": "R3", "property": "electric field gradients and quadrupole couplings", "method": {"name": "r²SCAN+U (U = 2.5 eV on Fe)", "program": "dft", "known_error": "In our tests on 74 crystals, none a known magnet or with a U, 83 quadrupole couplings lay typically 10% from the measured ones, but small ones can be far off, and in four salts with nearly degenerate d orbitals Fe's Mössbauer splittings were mostly 1.6 to 3 times too large."}, "notes": ["The gradients are for atoms at rest. Vzz is the tensor's principal value of largest size. A coupling is the size of eQVzz/h, for the isotope's tabulated quadrupole moment Q (Stone, IAEA, INDC(NDS)-0833, 2021). A site's number counts its element's sites in the structure's order.", "Spin–orbit coupling is left out, which can move the gradients at and beside Ta. In our tests it moved some heavy elements' by next to nothing, and Bi's in Bi₂Se₃ by over half.", "The gradients are those of the magnetic state, whose order, uneven filling of the orbitals or slight distortion can give a site a gradient or an asymmetry that the structure's symmetry forbids. Where it makes a site's atoms differ, the largest is given. An NQR line leaves out the hyperfine field of that order, which would split it.", "The remaining notes are on the crystal's structure and ground state.", "In our tests on oxides, the gap in r²SCAN with a U missed measured ones by 0.5 eV on average, and was about as often too wide as too narrow.", "r²SCAN+U can choose the wrong magnetic order, or give one to a crystal that really has none."], "caution": "The crystal's structure or ground state is in some doubt; see the notes after the results.", "values": {"sites": {"Fe": {"Vzz_1e21_V_per_m2": 0.45, "asymmetry": 0.0}, "Ta1": {"Vzz_1e21_V_per_m2": 0.79, "asymmetry": 0.0, "isotope": "181Ta", "quadrupole_coupling_size_MHz": 60.5, "highest_NQR_line_MHz": 13.0}, "Ta2": {"Vzz_1e21_V_per_m2": 3.94, "asymmetry": 0.0, "isotope": "181Ta", "quadrupole_coupling_size_MHz": 302, "highest_NQR_line_MHz": 64.7}, "Ta3": {"Vzz_1e21_V_per_m2": 5.88, "asymmetry": 0.0, "isotope": "181Ta", "quadrupole_coupling_size_MHz": 451, "highest_NQR_line_MHz": 96.6}, "P1": {"Vzz_1e21_V_per_m2": -3.1, "asymmetry": 0.27}, "P2": {"Vzz_1e21_V_per_m2": -3.47, "asymmetry": 0.28}, "O1": {"Vzz_1e21_V_per_m2": 9.97, "asymmetry": 0.09, "Vzz_axis": "towards a neighbouring P", "isotope": "17O", "quadrupole_coupling_size_MHz": 6.17, "highest_NQR_line_MHz": 1.85}, "O2": {"Vzz_1e21_V_per_m2": 9.69, "asymmetry": 0.07, "Vzz_axis": "towards a neighbouring P", "isotope": "17O", "quadrupole_coupling_size_MHz": 6.0, "highest_NQR_line_MHz": 1.8}, "O3": {"Vzz_1e21_V_per_m2": 9.8, "asymmetry": 0.06, "Vzz_axis": "towards a neighbouring P", "isotope": "17O", "quadrupole_coupling_size_MHz": 6.07, "highest_NQR_line_MHz": 1.82}, "O4": {"Vzz_1e21_V_per_m2": 9.66, "asymmetry": 0.08, "Vzz_axis": "towards a neighbouring P", "isotope": "17O", "quadrupole_coupling_size_MHz": 5.98, "highest_NQR_line_MHz": 1.79}, "O5": {"Vzz_1e21_V_per_m2": 9.7, "asymmetry": 0.06, "Vzz_axis": "towards a neighbouring P", "isotope": "17O", "quadrupole_coupling_size_MHz": 6.0, "highest_NQR_line_MHz": 1.8}, "O6": {"Vzz_1e21_V_per_m2": 9.82, "asymmetry": 0.09, "Vzz_axis": "towards a neighbouring P", "isotope": "17O", "quadrupole_coupling_size_MHz": 6.08, "highest_NQR_line_MHz": 1.82}, "O7": {"Vzz_1e21_V_per_m2": 10.1, "asymmetry": 0.03, "Vzz_axis": "towards a neighbouring P", "isotope": "17O", "quadrupole_coupling_size_MHz": 6.23, "highest_NQR_line_MHz": 1.87}, "O8": {"Vzz_1e21_V_per_m2": 10.0, "asymmetry": 0.1, "Vzz_axis": "towards a neighbouring P", "isotope": "17O", "quadrupole_coupling_size_MHz": 6.19, "highest_NQR_line_MHz": 1.85}}}, "structure": {"cell": {"a": 8.631, "c": 22.273}, "sites": [["Fe", "3a", 0, 0, 0.001], ["Ta", "3a", 0, 0, 0.2174], ["Ta", "3a", 0, 0, 0.5004], ["Ta", "3a", 0, 0, 0.7157], ["P", "9b", 0.0029, 0.2803, 0.1065], ["P", "9b", 0.0039, 0.717, 0.6092], ["O", "9b", 0.0119, 0.8229, 0.5525], ["O", "9b", 0.0169, 0.824, 0.2669], ["O", "9b", 0.0473, 0.2086, 0.7636], ["O", "9b", 0.0537, 0.21, 0.0534], ["O", "9b", 0.1512, 0.4749, 0.1185], ["O", "9b", 0.1756, 0.7179, 0.6171], ["O", "9b", 0.1614, 0.4717, 0.8309], ["O", "9b", 0.1753, 0.711, 0.3296]], "relaxed_in": "r²SCAN+U (U = 2.5 eV on Fe)", "starting_structure": "a guess, made by putting other elements into another crystal's structure, and relaxing or resizing it with learned potentials"}, "ground_state": {"method": "r²SCAN+U", "program": "dft", "energy_above_hull_meV_per_atom": 0, "magnetic_order": "ferromagnetic", "kind_of_order_is_decided_in_this_method": false}, "notes_on_the_results": {"notes": ["By Löwdin's projections, O1's p orbital along the axis of Vzz holds 1.54 electrons, and the two across it 1.77 each on average; O7's p orbital along the axis of Vzz holds 1.54 electrons, and the two across it 1.77 each on average; O8's p orbital along the axis of Vzz holds 1.54 electrons, and the two across it 1.77 each on average. These counts move charge from anions to cations, so they compare only between sites with like neighbours, and to about 0.03 electron. In our tests such counts followed large changes of a gradient, but not always those of about 10%.", "The remaining notes are on the crystal's structure and ground state.", "The magnetic order is undecided, since the lowest states are too close to rank with confidence. The spins lie 8.6 Å or more apart and hardly couple, so they would be paramagnetic at all but the lowest temperatures."]}, "run_times": {"this_property": ["r²SCAN+U single point with electric field gradients (34 atoms, 98 k-points, spin-polarised): 77 s on 16 vCPUs (AMD EPYC).", "r²SCAN+U single point (34 atoms, 98 k-points, spin-polarised): 60 s on 16 vCPUs (AMD EPYC).", "Together these used 37 vCPU-minutes."]}}